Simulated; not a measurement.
{"formula": "Nb3VSe8", "space_group": "R-3m", "property": "electric field gradients and quadrupole couplings", "method": {"name": "r²SCAN+rVV10", "program": "dft", "known_error": "In our tests on 74 crystals, none a known magnet or with a U, 83 quadrupole couplings lay typically 10% from the measured ones, but small ones can be far off, and in four salts with nearly degenerate d orbitals Fe's Mössbauer splittings were mostly 1.6 to 3 times too large."}, "notes": ["The gradients are for atoms at rest. Vzz is the tensor's principal value of largest size. A coupling is the size of eQVzz/h, for the isotope's tabulated quadrupole moment Q (Stone, IAEA, INDC(NDS)-0833, 2021). A site's number counts its element's sites in the structure's order.", "The gradients are those of the magnetic state, whose order, uneven filling of the orbitals or slight distortion can give a site a gradient or an asymmetry that the structure's symmetry forbids. Where it makes a site's atoms differ, the largest is given. An NQR line leaves out the hyperfine field of that order, which would split it.", "The remaining notes are on the crystal's structure and ground state.", "Without a U, r²SCAN+rVV10 can turn an insulating sulfide or selenide with moments into a metal, as r²SCAN did GaV₄S₈ in our tests, though most such metals had no gap in HSE06 either.", "r²SCAN+rVV10 can give a metal moments that are too large, or that the real one lacks, and can choose the wrong order."], "caution": "Some of these results are doubtful; see the notes after them.", "values": {"sites": {"Nb": {"Vzz_1e21_V_per_m2": -7.39, "asymmetry": 0.06, "Vzz_axis": "at 54° to its shortest bond (to Se)", "isotope": "93Nb", "quadrupole_coupling_size_MHz": 57.2, "highest_NQR_line_MHz": 9.53}, "V": {"Vzz_1e21_V_per_m2": -3.64, "asymmetry": 0.14, "isotope": "51V", "quadrupole_coupling_size_MHz": 4.57, "highest_NQR_line_MHz": 0.978}, "Se1": {"Vzz_1e21_V_per_m2": -6.73, "asymmetry": 0.02}, "Se2": {"Vzz_1e21_V_per_m2": -5.58, "asymmetry": 0.14}}}, "structure": {"cell": {"a": 6.963, "c": 19.229}, "sites": [["Nb", "9d", 0.5, 0, 0.5], ["V", "3b", 0, 0, 0.5], ["Se", "6c", 0, 0, 0.2524], ["Se", "18h", 0.164, 0.836, 0.5837]], "relaxed_in": "r²SCAN+rVV10", "starting_structure": "a calculated one from the Alexandria database"}, "ground_state": {"method": "r²SCAN+rVV10", "program": "dft", "energy_above_hull_meV_per_atom": 37, "magnetic_order": "antiferromagnetic"}, "notes_on_the_results": {"notes": ["Among the atoms of Nb, Vzz lies along 3 different directions.", "By Löwdin's projections, Nb's d orbitals hold 4.04 electrons, and dxy + dx²−y² − (dxz + dyz)/2 − dz² is −0.13, with z along the axis of Vzz. These counts move charge from anions to cations, so they compare only between sites with like neighbours, and to about 0.03 electron. A positive imbalance makes Vzz more positive, but uneven p orbitals, which aren't counted, often outweigh it.", "At V, Se1 and Se2, a coarser mesh of k-points may change the gradient by up to a quarter, or by 0.04 × 10²¹ V/m² where it is small."]}, "run_times": {"this_property": ["r²SCAN+rVV10 single point with electric field gradients, 2 runs (24 atoms, spin-polarised): 1.7 min (168 k-points) and 2.3 min (350 k-points) on 16 vCPUs (AMD EPYC).", "r²SCAN+rVV10 single point (24 atoms, 256 k-points, spin-polarised): 3.1 min on 16 vCPUs (AMD EPYC).", "Together these used 1.9 vCPU-hours."]}}